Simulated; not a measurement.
{"formula": "SiS", "space_group": "Cmc2_1", "property": "band gap", "method": {"name": "HSE06, without phonons or spin–orbit coupling, but for the values that name the coupling", "program": "dft"}, "notes": ["Coordinates of k are in the reciprocal axes of the conventional cell."], "structure": {"cell": {"a": 3.315, "b": 13.579, "c": 3.934}, "sites": [["Si", "4a", 0, 0.0483, 0], ["S", "4a", 0, 0.3506, 0.4758]], "relaxed_in": "r²SCAN+rVV10", "starting_structure": "a calculated one from the Alexandria database"}, "values": {"band_gap_eV": 0.83, "gap_type": "indirect", "valence_top_at": "zone-boundary point k = (0, 1, 0)", "conduction_bottom_at": "Γ", "least_direct_gap_eV": 0.97, "least_direct_gap_at": "zone-boundary point k = (0, 1, 0)", "band_gap_with_spin_orbit_eV": 0.83}, "ground_state": {"method": "r²SCAN+rVV10", "program": "dft", "energy_above_hull_meV_per_atom": 76, "band_gap_eV": 0.32, "magnetic_order": "none"}, "notes_on_the_results": {"notes": ["Spin–orbit coupling doesn't change the gap in r²SCAN on this structure, and so is taken not to change HSE06's."], "on_the_method": {"known_error": "In our tests on 27 semiconductors to which it gave under 1 eV, HSE06 missed the measured gap by 0.2 eV on average."}}, "run_times": {"this_property": ["HSE06 single point with band energies (4 atoms, 200 k-points, bands at 1 k-point): 15 s on 16 vCPUs (AMD EPYC).", "r²SCAN single point, 2 runs (4 atoms): 5 s (144 k-points) and 6 s (450 k-points) on 4 vCPUs (AMD EPYC).", "r²SCAN single point with band energies, 2 runs (4 atoms, 280 k-points): 4 s (bands at 17 k-points) and 9 s (bands at 240 k-points) on 4 vCPUs (AMD EPYC).", "r²SCAN+SOC single point with band energies (4 atoms, 160 k-points, with a search for the band edges over many further k-points): 9 s on 16 vCPUs (AMD EPYC).", "Together these used 8.0 vCPU-minutes.", "Of these, the runs added for a study of the band edges with spin–orbit coupling (methods run: r²SCAN, r²SCAN+SOC) used 4.0 vCPU-minutes.", "A calculation may also rest on runs that weren't added for it."]}}